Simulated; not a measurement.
{"material": "PtIn2", "space_group": "Fm-3m (225)", "method": "Plane-wave PAW DFT in our DFT code, on a perfect, fully ordered crystal, which may really be disordered, or stable only at another pressure or temperature. The main method, r²SCAN, relaxed it at 0 K within its space group, and searched its primitive cell for a lower electronic or magnetic state. Its Fermi surface is in r²SCAN, PBEsol, LAK (the meta-GGA of Lebeda, Aschebrock and Kümmel), HSE06 and r²SCAN with spin–orbit coupling, all from that structure and any moments, with no further search. Spin–orbit coupling is left out unless it's named. The interpolated bands were cut into sheets at a row of energies, for a thermal mean at 295 K, and Chambers's formula was summed over the electrons' semiclassical orbits on them, without magnetic breakdown. Except in any section on phonons, the scattering isn't calculated. Every state is assumed to have either the same mean free path λ or the same relaxation time, whose size then cancels from the weak-field Hall coefficient.", "definitions": "The Hall tensor R is that of E = (R B) × J, and is negative for electrons. Its mean is a third of its trace. The Hall density is 1/|eR|, from that mean, and counts the carriers only for a single round pocket. ρλ is the resistivity times an equal path, and its mean is that of the mean conductivity. The Hall mobility is the size of the mean R over the mean resistivity, so in an anisotropic metal it mixes directions. It's left out where the anisotropy is extreme, or puts it above the mobility for every choice of axes. The ballistic conductance is per area of the named plane. x lies along a, y in the plane of a and b, and z at right angles to both.", "tests": "Our tests, as shares of a Hall tensor's largest component (or of 0.5e-10 m³/C, if that is more), for assumed scattering: in the main method, finer meshes and sheets moved about 4,000 metals' tensors at 0 K by a median 0.3%, about one in 100 by over 10%, and the worst by 56%. Our own sum over the triangles stands in for the orbits where the usual sheets failed, where ρλ differs over tenfold between directions, or where the tensors at 0 and 295 K lie very far apart. In PBEsol, VASP with BoltzTraP2 repeated 131 cells of up to 8 atoms within a median 2.5% for equal paths and 5% for equal times, though a tenth were over about 20% off, and the worst 73%. The finer settings moved the mean transverse magnetoresistance at 100 T nm by a median 0.3% of itself and up to 20%, where it's over 0.001%. HSE06's k-mesh is twice as coarse as the others', and neither it nor the phonons' meshes were tested.", "lab_check": "Our Hall coefficients missed their lab check, which was fixed beforehand for equal paths. In 15 nonmagnetic compounds at room temperature, two of them silicides and none an aluminide, the main method's differed from the measured ones by a median 59%, with one sign wrong, and 5 of 14 elements' signs were wrong too. For equal times the compounds' differed by 57%, with no sign wrong. With the phonons' own scattering they differed by 39%, with no sign wrong, in the 14 that gave a value. Most of the measurements are of films or were read off figures, and three doubtful ones were left out. Other studies of three of our worst misses, which we looked for only afterwards, differ from those used by up to tenfold and lie nearer to ours, so these figures may overstate our errors up to twofold.", "series": ["The In–Pt system: Hall coefficients", "Crystals in Fm-3m with 1 Pt and 2 X in the primitive cell: Hall coefficients"], "doubts": ["Some of these results are doubtful; see the notes after them."], "with_the_phonons'_scattering": {"method": "The linearised Boltzmann equation was solved at 295 K, at each functional's own 0 K lattice and without spin–orbit coupling, with harmonic phonons and their couplings from density-functional perturbation theory. It leaves out thermal expansion, anharmonicity, defects and all other scattering. The mean free path is ρλ over the resistivity, averaged over three axes.", "by_method": {"r²SCAN": {"Hall_coefficient_1e-10_m3_C": 1.58, "resistivity_uohm_cm": 5.66, "mean_free_path_nm": 16.8, "Hall_mobility_cm2_V_s": 28.0, "cell_lengths_A": [6.405, 6.405, 6.405]}, "PBEsol": {"Hall_coefficient_1e-10_m3_C": 1.59, "resistivity_uohm_cm": 5.57, "mean_free_path_nm": 16.9, "Hall_mobility_cm2_V_s": 29.0, "cell_lengths_A": [6.373, 6.373, 6.373]}, "RPBE": {"Hall_coefficient_1e-10_m3_C": 1.71, "resistivity_uohm_cm": 6.98, "mean_free_path_nm": 14.2, "Hall_mobility_cm2_V_s": 24.0, "cell_lengths_A": [6.538, 6.538, 6.538]}}, "the_resistivity's_lab_check": "This method missed its lab check. At room temperature the main method differed from the measured phonon-limited resistivities of 10 compounds by a factor of 1.6 on average (7 too low). Studies of one compound can differ by 70%. It differed from 16 less certain values, most of which include defects' resistance, by a factor of 1.9 on average (15 too low)."}, "Hall_coefficient_at_295_K_for_assumed_scattering_1e-10_m3_C": {"r²SCAN": {"equal_mean_free_paths": 0.646, "equal_relaxation_times": 1.35}, "PBEsol": {"equal_mean_free_paths": 0.638, "equal_relaxation_times": 1.38}, "LAK": {"equal_mean_free_paths": 0.653, "equal_relaxation_times": 1.37}, "HSE06": {"equal_mean_free_paths": 0.65, "equal_relaxation_times": 1.27}, "r²SCAN with spin–orbit coupling": {"equal_mean_free_paths": 0.675, "equal_relaxation_times": 1.19}}, "its_mean_for_equal_paths": {"sign": "All 5 methods with a value have it positive, though they share that assumption.", "range_across_methods_1e-10_m3_C": 0.037, "as_percent_of_their_mean_size": 5.7}, "from_that_mean": {"r²SCAN": {"sign": "as of holes", "Hall_density_1e22_per_cm3": 9.66, "Hall_density_per_atom": 2.11, "Hall_mobility_for_each_nm_of_path_cm2_V_s": 0.679}, "PBEsol": {"sign": "as of holes", "Hall_density_1e22_per_cm3": 9.78, "Hall_density_per_atom": 2.14, "Hall_mobility_for_each_nm_of_path_cm2_V_s": 0.672}, "LAK": {"sign": "as of holes", "Hall_density_1e22_per_cm3": 9.56, "Hall_density_per_atom": 2.09, "Hall_mobility_for_each_nm_of_path_cm2_V_s": 0.682}, "HSE06": {"sign": "as of holes", "Hall_density_1e22_per_cm3": 9.61, "Hall_density_per_atom": 2.1, "Hall_mobility_for_each_nm_of_path_cm2_V_s": 0.689}, "r²SCAN with spin–orbit coupling": {"sign": "as of holes", "Hall_density_1e22_per_cm3": 9.25, "Hall_density_per_atom": 2.03, "Hall_mobility_for_each_nm_of_path_cm2_V_s": 0.689}}, "by_band_in_r²SCAN_for_equal_paths": {"about": "The bands near the Fermi level, upwards in energy, but for those with next to no part. Two that a screw axis sticks together on a face of the zone count as one.", "bands": [{"percent_of_the_conductivity": 14.3, "part_of_the_mean_Hall_coefficient_1e-10_m3_C": 0.499}, {"percent_of_the_conductivity": 42.8, "part_of_the_mean_Hall_coefficient_1e-10_m3_C": 0.466}, {"percent_of_the_conductivity": 42.9, "part_of_the_mean_Hall_coefficient_1e-10_m3_C": -0.319}]}, "magnetoresistance": {"about": "The rise of the resistivity in a field, in % and to no finer than 0.001, for equal paths. It depends only on the field times the path. A mean is over fields and currents along x, y and z. These values have no lab check.", "transverse_mean": {"r²SCAN": {"100 T nm": 0.41, "1000 T nm": 17.0}, "PBEsol": {"100 T nm": 0.45, "1000 T nm": 17.0}, "LAK": {"100 T nm": 0.37, "1000 T nm": 16.0}, "HSE06": {"100 T nm": 0.44, "1000 T nm": 17.0}, "r²SCAN with spin–orbit coupling": {"100 T nm": 0.3, "1000 T nm": 15.0}}, "longitudinal_mean": {"r²SCAN": {"100 T nm": 0.24, "1000 T nm": 10.0}, "PBEsol": {"100 T nm": 0.23, "1000 T nm": 10.0}, "LAK": {"100 T nm": 0.25, "1000 T nm": 10.0}, "HSE06": {"100 T nm": 0.23, "1000 T nm": 10.0}, "r²SCAN with spin–orbit coupling": {"100 T nm": 0.18, "1000 T nm": 10.0}}}, "Fermi_surface": {"r²SCAN": {"rho_lambda_1e-16_ohm_m2": 9.52, "mean_speed_1e5_m_s": 12.3, "ballistic_conductance_1e15_S_m2": {"(001)": 0.798, "(110)": 0.764, "(111)": 0.803}}, "PBEsol": {"rho_lambda_1e-16_ohm_m2": 9.5, "mean_speed_1e5_m_s": 11.7, "ballistic_conductance_1e15_S_m2": {"(001)": 0.799, "(110)": 0.766, "(111)": 0.805}}, "LAK": {"rho_lambda_1e-16_ohm_m2": 9.58, "mean_speed_1e5_m_s": 12.4, "ballistic_conductance_1e15_S_m2": {"(001)": 0.794, "(110)": 0.761, "(111)": 0.796}}, "HSE06": {"rho_lambda_1e-16_ohm_m2": 9.43, "mean_speed_1e5_m_s": 13.8, "ballistic_conductance_1e15_S_m2": {"(001)": 0.805, "(110)": 0.771, "(111)": 0.812}}, "r²SCAN with spin–orbit coupling": {"rho_lambda_1e-16_ohm_m2": 9.79, "mean_speed_1e5_m_s": 11.7, "ballistic_conductance_1e15_S_m2": {"(001)": 0.769, "(110)": 0.745, "(111)": 0.783}}}, "at_0_K": {"Hall_coefficient_1e-10_m3_C": {"r²SCAN": {"equal_mean_free_paths": 0.646, "equal_relaxation_times": 1.35}}, "largest_change_of_a_component_with_finer_meshes_and_sheets_in_r²SCAN": {"equal_mean_free_paths": {"1e-10_m3_C": 0.001, "percent_of_the_largest_component": 0.1}, "equal_relaxation_times": {"1e-10_m3_C": 0.001, "percent_of_the_largest_component": 0.1}}}, "copper_calculated_likewise": {"Hall_coefficient_at_295_K_1e-10_m3_C": {"with_the_phonons'_scattering": {"r²SCAN": -0.399, "PBEsol": -0.389, "RPBE": -0.477}, "equal_mean_free_paths": {"r²SCAN": -0.357, "PBEsol": -0.358, "LAK": -0.35, "HSE06": -0.375}, "equal_relaxation_times": {"r²SCAN": -0.452, "PBEsol": -0.453, "LAK": -0.444, "HSE06": -0.472}}, "transverse_magnetoresistance_at_100_T_nm_percent": {"r²SCAN": 0.027, "PBEsol": 0.027, "LAK": 0.027, "HSE06": 0.028}}, "structure_in_r²SCAN": {"conventional_cell": {"lengths_A": [6.4052, 6.4052, 6.4052], "angles_deg": [90.0, 90.0, 90.0]}, "primitive_vectors_A": [[0.0, 3.2026, 3.2026], [3.2026, 0.0, 3.2026], [3.2026, 3.2026, 0.0]], "fractional_sites": [["Pt", 0.0, 0.0, 0.0], ["In", 0.25, 0.25, 0.25], ["In", 0.75, 0.75, 0.75]]}, "notes_on_the_results": {"doubts": ["In HSE06 the program warned of a possible lower state, with a gap or unpaired spins, though true metals can get that warning too. None was searched for."]}, "run_times": ["r²SCAN relaxation of the crystal, with a search for lower electronic states, in our DFT code (3 atoms): 24 s on 32 vCPUs (AMD EPYC).", "r²SCAN Fermi sheets at 295 K, with their orbits in a magnetic field, in our DFT code (3 atoms): 52 s on 16 vCPUs (AMD EPYC).", "r²SCAN Fermi sheets at 0 K, with their orbits in a magnetic field, in our DFT code, 2 runs (3 atoms): 9 to 33 s each on 16 vCPUs (AMD EPYC, Intel Xeon).", "PBEsol Fermi sheets at 295 K, with their orbits in a magnetic field, in our DFT code (3 atoms): 54 s on 16 vCPUs (Intel Xeon).", "LAK Fermi sheets at 295 K, with their orbits in a magnetic field, in our DFT code (3 atoms): 22 s on 16 vCPUs (AMD EPYC 9R45).", "HSE06 Fermi sheets at 295 K, with their orbits in a magnetic field, in our DFT code (3 atoms): 35 s on 16 vCPUs (AMD EPYC).", "r²SCAN with spin–orbit coupling Fermi sheets at 295 K, with their orbits in a magnetic field, in our DFT code (3 atoms): 101 s on 16 vCPUs (Intel Xeon).", "r²SCAN phonons and their Hall coefficient, in our DFT code (3 atoms): 399 s on 32 vCPUs (Intel Xeon).", "PBEsol relaxation of the crystal, with a search for lower electronic states, in our DFT code (3 atoms): 31 s on 32 vCPUs (Intel Xeon).", "PBEsol phonons and their Hall coefficient, in our DFT code (3 atoms): 327 s on 32 vCPUs (AMD EPYC 9755).", "RPBE relaxation of the crystal, with a search for lower electronic states, in our DFT code (3 atoms): 63 s on 32 vCPUs (Intel Xeon).", "RPBE phonons and their Hall coefficient, in our DFT code (3 atoms): 241 s on 32 vCPUs (AMD EPYC 9755)."]}